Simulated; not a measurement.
{"material": "amorphous Hf₆₇La₃₃ oxynitride with 36% N", "nominal_atomic_percent": {"Hf": 26.22, "La": 12.92, "N": 21.91, "O": 38.95}, "how_its_cells_were_made": "The learned potential PET-MAD-S 1.6 cooled 6 melts of about 99 atoms (starting temperature 4300 to 4500 K) at 96 to 99 K/ps, with its pressure corrected to DFT's, to 45% of their starting temperature, and then to 300 K in a few ps. VASP, in r²SCAN+rVV10 without spin, then relaxed each glass's atoms and volume at 0 K. Springs kept the hot anions from pairing. So fast a quench leaves more disorder than a real glass has, and the composition may really crystallise or unmix.", "cell": "Number 3 of 6. One cell's values scatter about the glass's.", "atoms_in_the_cell": {"Hf": 25, "La": 13, "N": 21, "O": 38}, "structure": {"method": "A learned potential's quench, last relaxed in r²SCAN+rVV10 by our DFT code.", "cubic_cell_side_angstrom": 11.425, "positions_angstrom": {"Hf": [[3.11, 8.67, 1.16], [9.38, 2.29, 3.13], [1.44, 1.58, 9.36], [4.46, 10.17, 10.05], [8.41, 4.41, 11.22], [6.12, 3.31, 1.62], [0.02, 7.01, 0.06], [7.13, 1.76, 9.26], [4.04, 3.17, 4.34], [10.39, 3.95, 8.83], [2.75, 6.87, 9.31], [8.42, 1.12, 0.65], [1.48, 9.76, 9.07], [6.49, 0.97, 3.77], [7.25, 5.71, 8.76], [1.02, 3.16, 3.84], [9.86, 1.8, 6.25], [10.1, 5.08, 5.43], [5.47, 6.67, 11.09], [7.53, 7.38, 6.11], [8.69, 10.53, 4.95], [11.35, 3.76, 0.58], [4.76, 6.14, 6.83], [6.39, 9.57, 1.75], [9.97, 0.02, 8.61]], "La": [[4.18, 0.91, 7.24], [1.6, 6.51, 3.22], [1.93, 4.34, 7.02], [2.82, 0.85, 1.61], [10.96, 9.98, 1.88], [4.56, 9.46, 4.53], [5.32, 6.09, 3.31], [10.62, 7.98, 7.56], [6.8, 3.33, 6.2], [8.29, 8.7, 10.45], [1.05, 11.27, 5.18], [8.91, 6.5, 2.45], [4.15, 3.6, 10.01]], "N": [[8.32, 3.89, 9.16], [7.45, 6.3, 10.77], [7.45, 1.87, 2.29], [10.36, 5.18, 10.68], [9.86, 7.99, 0.73], [5.5, 7.44, 5.37], [9.82, 9.53, 8.96], [10.97, 1.95, 4.53], [0.92, 7.8, 9.67], [11.18, 2.05, 7.9], [6.83, 10.42, 3.71], [4.2, 4.42, 5.99], [5.09, 6.12, 9.13], [9.58, 2.99, 0.94], [9.15, 6.78, 5.01], [1.21, 8.14, 1.48], [2.36, 2.14, 4.87], [8.25, 1.28, 4.79], [6.76, 5.53, 6.8], [5.56, 8.87, 11.24], [6.84, 2.6, 11.19]], "O": [[9.15, 3.69, 6.46], [0.88, 9.63, 7.25], [2.97, 4.58, 3.3], [0.65, 4.95, 4.89], [7.83, 10.53, 0.77], [9.65, 4.3, 3.62], [8.28, 7.29, 8.1], [7.9, 9.33, 6.25], [0.24, 5.54, 1.64], [0.31, 11.33, 9.78], [9.88, 0.64, 2.0], [10.22, 9.73, 4.01], [8.29, 1.28, 7.66], [6.77, 7.69, 2.28], [5.72, 0.13, 9.25], [1.08, 2.64, 1.92], [2.92, 10.33, 11.36], [5.67, 2.71, 8.25], [4.69, 2.0, 2.53], [3.61, 7.7, 2.95], [3.47, 8.87, 8.95], [2.78, 2.51, 8.17], [2.35, 4.93, 9.41], [2.8, 11.36, 8.9], [2.75, 1.96, 10.93], [4.47, 10.15, 2.15], [5.97, 3.93, 3.75], [10.1, 11.18, 6.43], [1.53, 10.86, 2.95], [10.98, 5.34, 7.47], [2.77, 6.59, 7.27], [3.28, 10.73, 5.79], [8.78, 0.69, 10.11], [7.51, 4.8, 1.7], [3.37, 7.12, 11.32], [5.29, 1.65, 5.27], [5.0, 4.9, 0.67], [0.29, 2.99, 10.22]]}}, "density": {"method": "The volume that VASP's r²SCAN+rVV10 gave after the learned potential's quench.", "known_error": "It was 4% from the measured density (root mean square) in 45 oxide glasses and dense films.", "g_per_cm3": 7.98}, "thermal_conductivity": {"method": "Calculated by the harmonic theory of Allen and Feldman, in r²SCAN+rVV10 without spin, by our plane-wave PAW DFT code. That relaxed the cell's atoms again at its volume, to 0.003 eV/Å, and found its force constants by perturbation theory, at 500 eV and Γ. They were interpolated to 4×4×4 wavevectors, with the long-ranged forces of the Born charges. A mode's diffusivity sums its couplings to the others by the heat flux, and we gave that sum's delta function a Gaussian's standard deviation of 0.99 meV, which is four spacings of the lower half of the modes. The modes have Bose–Einstein statistics, and the structure is frozen at every temperature. Anharmonicity, the long free paths of sound waves, any electrons' heat and a film's interfaces are left out.", "known_error": "It usually reads low, and it failed its check on films. For about 55 bulk oxide glasses at room temperature, it gave a median 0.8 of the measured value, and 0.65 to 1.1 for eight in ten. About a quarter of those were measured as diffusivities, which we multiplied by our own heat capacities. For 19 oxide and nitride films the median was 0.8 too, but that range was 0.5 to 1.6, and it predicted the changes between one laboratory's films no better than assuming none. In–Zn and In–Ga–Zn oxides read 0.45 to 0.75, and no oxide of Hf or Zr could be checked. Other temperatures are nearly unchecked, and the cold values can be much lower still, as Si₃N₄'s was at 100 K.", "at_300_k_w_per_m_k": 0.683, "along_x_y_and_z_at_300_k_w_per_m_k": [0.647, 0.706, 0.697], "by_temperature_w_per_m_k": {"100 K": 0.385, "150 K": 0.5, "200 K": 0.582, "250 K": 0.641, "300 K": 0.683, "400 K": 0.735, "500 K": 0.763, "600 K": 0.78}}, "dielectric_response": {"method": "Perturbation theory in r²SCAN+rVV10 by our DFT code, on a shifted 2×2×2 mesh, with the ions' part from the harmonic modes at Γ. One soft mode can dominate that part in a cell.", "known_error": "These weren't themselves checked against measurements. In 356 oxide cells both constants were a median 2% above those of a method in VASP, whose static constant erred by about 25% against measured oxides. That one was 1.6 to 1.8 times too high for five of nine films with much La or Zr, and only 0.4 to 0.6 of the four highest measured constants, those of Nb₂O₅, SrTa₂O₆, LaLuO₃ and a bismuth borate.", "electronic_dielectric_constant": 5.04, "static_dielectric_constant": 24.8, "mean_born_charges_e": {"Hf": 4.51, "La": 4.19, "N": -3.21, "O": -2.63}}, "run_times": ["r²SCAN+rVV10 relaxation, perturbation theory with a field and Allen–Feldman sums in our DFT code (97 atoms): 896 s on 16 vCPUs (AMD EPYC)."]}